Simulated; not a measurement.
{"material": "amorphous SiO₂/largely crystalline HfO₂ with an oxide layer of 75% Pa and 25% Nb", "family": "dipole layers between amorphous silica and largely crystalline hafnia", "design": {"dopant": "Nb", "codopant": "Pa", "share": 75}, "added_cations_1e14_per_cm2": {"Nb": 1.81, "Pa": 5.44}, "method": "Learned potentials made this structure. NEP89 quenched the two films, and PET-MAD relaxed them, and then, with every mass set to 25 u, melted the middle of the stack at 5000 K, held it at 3200 K for 4.5 ps, cooled it to 1400 K in 9 ps and then to 100 K, and relaxed it. r²SCAN at 500 eV (PAW, Γ point, dipole correction) then relaxed it for up to 12 steps, towards 0.12 eV/Å. Atoms tagged 0 stayed where the potentials put them, and those tagged 2 moved as one body. The undoped stacks' and crystalline oxides' values were calculated beforehand in the DFT code, with the same PAW files. A threshold shift is the vacuum step of a blank, which is the same stack with a layer of HfO₂, less this stack's.", "check_against_measurements": "This method missed its check: for six elements, differences between mean shifts were 0.32 V off, where 0.25 was allowed and predicting no change gives 0.44. That supports a large change's direction, and not its size. The other quantities are unchecked. No measured shift was compared for Nb. No measured shift was compared for Pa.", "limits": "There is no silicon channel, gate metal or fixed charge, and the layer was put at the interface by hand. The potentials have no explicit long-range electrostatics. PET-MAD's energies favour large dipoles more than r²SCAN's do, so it probably exaggerates differences between layers. The slab's free faces can set its gap. The melt's height is fixed by an assumed volume for each oxide, which the added thickness mostly repeats.", "note": "This is one small glass. Its step scatters from glass to glass by 0.6 to 1.2 V, depending on the layer, so only the mean of many is a prediction. A state's shares are as the DFT code divides it among the atoms, and another division would give other shares.", "zero_of_the_shifts": "The blank only adds HfO₂ to HfO₂, which should shift nothing, yet its vacuum step lies 0.26 ± 0.05 V from that of the stack with no layer, for an unknown cause. So the zero of these shifts is unsure by about that much, and those from the blank were mostly more negative than the measured ones. This layer's mean shift is negative from the blank and positive from the stack with no layer, so the calculation doesn't show which way it moves a threshold.", "threshold_shift_of_all_cells_V": {"mean": -0.155, "standard_error": 0.06, "cells": 128, "mean_from_the_stack_with_no_layer": 0.11}, "r2SCAN": {"vacuum_step_hafnia_less_silica_eV": -1.355, "slab_gap_eV": 2.914, "highest_filled_state_shares": {"O": 0.95, "Si": 0.0, "Hf": 0.04, "Pa": 0.0, "Nb": 0.0}, "lowest_empty_state_shares": {"O": 0.1, "Si": 0.0, "Hf": 0.0, "Pa": 0.9, "Nb": 0.0}, "threshold_shift_V": 0.405, "largest_force_left_eV_per_angstrom": 0.087, "dopants": {"Nb": {"effective_coordination_number": 5.29, "oxygen_bond_angstrom": 1.955, "share_of_its_oxygens_on_Si": 0.09, "share_of_its_oxygens_on_Hf": 0.73}, "Pa": {"effective_coordination_number": 5.18, "oxygen_bond_angstrom": 2.157, "share_of_its_oxygens_on_Si": 0.41, "share_of_its_oxygens_on_Hf": 0.44}}, "Si_O_Si_bridges": 41, "oxygens_on_one_Si": 14, "O_O_bonds": 0}, "structure_from_the_learned_potentials": {"cell_angstrom": [10.5, 10.5, 30.0], "elements": "O O O O Si O O Si O O O Si O O Si O O Si O O O O O O O O O O Si O Si O Si O O Si O Si O O O O Si O Si O O Si O O Si Si Si O O Si O O O O O Si Si O Si Si O Si Si Si O O O O O O O O O O Hf Hf Hf Hf Hf O Hf O O Hf Hf O O O O O O O O Hf O O O Hf Hf O Hf O O Hf Hf O Hf O O Hf O O O O O O Hf O O Hf Hf Hf O O Hf Hf Hf O Hf O O O O O O O O O Pa O Nb O O O O Nb O Pa O Pa O Pa O O Pa O O Pa O O O O O O O O", "tags": "0100001010110000100011001011011001110111011010101010100011111110001101102121212122212111221212222211221212211112222121111221121121112222111112211111111111111111111111111111", "positions_angstrom": [[1.927, 1.31, 7.782], [6.832, 0.646, 11.824], [3.949, 4.829, 6.011], [0.362, 1.265, 5.661], [1.901, 1.433, 6.149], [4.692, 8.739, 5.527], [7.368, 7.695, 11.223], [2.369, 4.428, 6.141], [3.417, 3.708, 12.5], [0.579, 6.617, 7.584], [0.573, 3.783, 12.185], [6.663, 6.261, 11.317], [9.398, 4.539, 7.362], [5.057, 4.369, 8.211], [8.849, 8.543, 6.206], [2.846, 0.21, 5.634], [3.236, 8.1, 14.614], [0.757, 1.27, 8.898], [10.086, 7.746, 5.485], [2.122, 8.178, 6.006], [8.718, 9.494, 12.524], [7.692, 3.181, 15.261], [7.41, 8.107, 5.574], [7.438, 3.297, 8.587], [5.53, 3.362, 10.648], [5.612, 6.641, 6.82], [4.578, 8.015, 9.74], [2.858, 7.817, 11.926], [5.364, 5.053, 6.78], [6.432, 9.629, 18.519], [4.731, 2.919, 12.022], [6.166, 9.104, 7.645], [8.04, 3.655, 7.11], [5.836, 3.015, 13.252], [0.16, 4.862, 9.689], [9.708, 9.05, 9.086], [9.86, 1.13, 8.094], [10.344, 8.658, 14.726], [4.338, 1.361, 11.774], [0.762, 2.308, 10.08], [2.357, 2.89, 5.587], [0.952, 8.761, 13.554], [8.585, 8.721, 11.103], [6.804, 4.389, 6.299], [8.898, 6.127, 14.934], [1.598, 4.3, 7.596], [4.976, 9.288, 11.991], [5.981, 8.136, 6.337], [8.422, 9.781, 9.851], [1.528, 5.65, 5.386], [5.363, 0.201, 11.301], [9.491, 1.085, 6.506], [6.202, 4.08, 9.354], [8.904, 10.156, 6.055], [3.611, 9.394, 7.833], [0.962, 7.053, 6.067], [9.656, 9.999, 15.307], [1.691, 6.211, 13.666], [9.875, 7.986, 10.371], [0.573, 10.025, 9.204], [6.744, 5.519, 9.883], [7.869, 0.287, 13.043], [4.366, 7.923, 11.357], [8.875, 8.168, 7.78], [4.966, 9.235, 8.724], [0.256, 5.11, 8.1], [5.14, 6.571, 11.797], [10.456, 3.602, 10.702], [3.306, 9.262, 6.233], [2.208, 7.725, 13.403], [5.287, 0.007, 9.686], [8.444, 2.309, 6.286], [2.602, 6.547, 24.552], [2.168, 10.104, 20.912], [2.598, 1.298, 24.555], [2.277, 4.187, 18.664], [6.099, 8.987, 24.611], [5.587, 4.727, 16.602], [4.346, 1.338, 22.601], [0.871, 8.864, 18.622], [9.6, 5.176, 23.08], [4.35, 2.591, 24.185], [0.851, 7.84, 24.182], [3.544, 5.028, 17.299], [7.848, 7.84, 24.182], [9.334, 5.127, 20.932], [0.949, 4.563, 20.156], [9.938, 10.319, 20.868], [7.849, 1.34, 22.6], [0.85, 2.59, 24.183], [4.503, 6.465, 20.508], [2.6, 8.988, 24.614], [8.886, 3.37, 10.975], [0.851, 4.061, 22.794], [0.846, 1.339, 22.599], [2.6, 3.739, 24.612], [9.598, 6.544, 24.553], [7.847, 6.59, 22.598], [7.032, 0.185, 14.427], [0.27, 6.835, 17.846], [6.098, 6.547, 24.552], [9.6, 3.736, 24.606], [0.863, 6.657, 19.819], [2.602, 10.426, 23.086], [0.717, 8.518, 20.61], [6.099, 1.298, 24.555], [6.099, 5.176, 23.082], [3.987, 2.863, 17.599], [1.377, 1.15, 18.309], [7.79, 6.468, 20.403], [4.767, 9.693, 19.653], [7.849, 9.313, 22.795], [6.1, 10.427, 23.085], [9.6, 8.984, 24.606], [6.1, 3.738, 24.609], [7.866, 9.668, 19.988], [4.347, 6.588, 22.596], [3.605, 8.071, 19.823], [6.259, 5.29, 21.025], [0.614, 8.211, 16.145], [5.87, 2.777, 20.302], [4.349, 4.061, 22.795], [4.349, 7.838, 24.182], [7.413, 6.477, 18.324], [8.099, 1.071, 19.454], [7.85, 2.591, 24.183], [2.878, 8.333, 16.501], [0.155, 10.276, 17.206], [4.35, 9.311, 22.796], [2.784, 5.307, 21.011], [1.037, 1.252, 20.398], [3.954, 3.137, 19.698], [9.601, 10.426, 23.083], [0.853, 9.312, 22.796], [2.6, 5.176, 23.082], [7.849, 4.063, 22.794], [6.235, 7.831, 20.406], [2.27, 2.753, 20.754], [10.155, 2.766, 20.214], [9.129, 8.018, 20.406], [6.164, 10.361, 20.981], [9.6, 1.294, 24.555], [0.849, 6.587, 22.598], [9.251, 7.555, 14.305], [5.54, 2.812, 15.587], [0.642, 3.329, 15.656], [6.395, 6.581, 16.784], [9.522, 4.876, 14.125], [9.536, 5.989, 16.419], [4.03, 9.73, 17.548], [8.891, 1.542, 13.196], [3.208, 0.977, 17.332], [6.692, 8.315, 16.099], [1.796, 4.125, 13.912], [2.083, 6.505, 17.163], [9.45, 3.51, 16.87], [7.309, 5.975, 15.184], [7.889, 2.866, 20.334], [7.973, 3.653, 18.307], [9.362, 1.364, 17.028], [8.165, 3.494, 13.007], [7.35, 5.339, 12.435], [3.899, 1.43, 15.588], [7.469, 10.23, 16.544], [6.319, 1.453, 16.939], [4.614, 5.083, 19.057], [10.414, 4.866, 18.371], [3.921, 1.046, 19.25], [4.501, 7.0, 17.0], [3.304, 4.349, 15.345], [8.921, 9.356, 17.958], [1.998, 10.283, 16.277]]}, "structure_after_r2SCAN": {"cell_angstrom": [10.5, 10.5, 30.0], "elements": "O O O O Si O O Si O O O Si O O Si O O Si O O O O O O O O O O Si O Si O Si O O Si O Si O O O O Si O Si O O Si O O Si Si Si O O Si O O O O O Si Si O Si Si O Si Si Si O O O O O O O O O O Hf Hf Hf Hf Hf O Hf O O Hf Hf O O O O O O O O Hf O O O Hf Hf O Hf O O Hf Hf O Hf O O Hf O O O O O O Hf O O Hf Hf Hf O O Hf Hf Hf O Hf O O O O O O O O O Pa O Nb O O O O Nb O Pa O Pa O Pa O O Pa O O Pa O O O O O O O O", "tags": "0100001010110000100011001011011001110111011010101010100011111110001101102121212122212111221212222211221212211112222121111221121121112222111112211111111111111111111111111111", "positions_angstrom": [[1.927, 1.31, 7.782], [6.904, 0.539, 11.834], [3.949, 4.829, 6.011], [0.362, 1.265, 5.661], [1.901, 1.433, 6.149], [4.692, 8.739, 5.527], [7.428, 7.679, 11.233], [2.369, 4.428, 6.141], [3.537, 3.641, 12.494], [0.579, 6.617, 7.584], [0.702, 3.775, 12.152], [6.754, 6.232, 11.298], [9.398, 4.539, 7.362], [5.057, 4.369, 8.211], [8.849, 8.543, 6.206], [2.846, 0.21, 5.634], [3.454, 8.003, 14.518], [0.757, 1.27, 8.898], [10.086, 7.746, 5.485], [2.122, 8.178, 6.006], [8.844, 9.434, 12.519], [7.885, 3.081, 15.183], [7.41, 8.107, 5.574], [7.438, 3.297, 8.587], [5.595, 3.345, 10.636], [5.612, 6.641, 6.82], [4.648, 7.973, 9.707], [2.93, 7.721, 11.835], [5.364, 5.053, 6.78], [6.754, 9.523, 18.436], [4.861, 2.867, 12.015], [6.166, 9.104, 7.645], [8.04, 3.655, 7.11], [5.997, 2.973, 13.22], [0.203, 4.879, 9.692], [9.728, 9.042, 9.07], [9.86, 1.13, 8.094], [10.56, 8.582, 14.672], [4.443, 1.315, 11.806], [0.825, 2.309, 10.07], [2.357, 2.89, 5.587], [1.15, 8.732, 13.498], [8.656, 8.686, 11.091], [6.804, 4.389, 6.299], [9.139, 6.05, 14.858], [1.598, 4.3, 7.596], [5.022, 9.22, 11.984], [5.981, 8.136, 6.337], [8.459, 9.766, 9.864], [1.528, 5.65, 5.386], [5.427, 0.13, 11.312], [9.491, 1.085, 6.506], [6.217, 4.088, 9.336], [8.904, 10.156, 6.055], [3.611, 9.394, 7.833], [0.962, 7.053, 6.067], [9.878, 9.913, 15.275], [1.836, 6.161, 13.669], [9.921, 7.954, 10.33], [0.58, 10.03, 9.198], [6.787, 5.52, 9.848], [7.98, 0.218, 13.022], [4.449, 7.856, 11.314], [8.875, 8.168, 7.78], [4.966, 9.235, 8.724], [0.256, 5.11, 8.1], [5.229, 6.517, 11.785], [10.548, 3.609, 10.688], [3.306, 9.262, 6.233], [2.373, 7.661, 13.348], [5.297, -0.008, 9.699], [8.444, 2.309, 6.286], [2.966, 6.352, 24.441], [2.546, 9.935, 20.797], [2.962, 1.103, 24.444], [2.583, 4.029, 18.551], [6.464, 8.792, 24.5], [5.82, 4.616, 16.45], [4.711, 1.142, 22.49], [1.221, 8.698, 18.514], [9.965, 4.981, 22.97], [4.714, 2.395, 24.074], [1.216, 7.644, 24.072], [3.795, 4.902, 17.197], [8.213, 7.645, 24.071], [9.662, 4.92, 20.816], [1.276, 4.386, 20.037], [10.301, 10.109, 20.769], [8.214, 1.145, 22.489], [1.215, 2.394, 24.072], [4.85, 6.27, 20.401], [2.965, 8.793, 24.503], [8.984, 3.349, 10.963], [1.216, 3.866, 22.684], [1.21, 1.144, 22.488], [2.965, 3.544, 24.501], [9.963, 6.349, 24.442], [8.212, 6.394, 22.487], [7.227, 0.098, 14.448], [0.533, 6.697, 17.769], [6.463, 6.351, 24.442], [9.965, 3.54, 24.495], [1.205, 6.47, 19.704], [2.967, 10.231, 22.975], [1.094, 8.331, 20.503], [6.464, 1.102, 24.444], [6.464, 4.981, 22.971], [4.307, 2.714, 17.481], [1.73, 0.986, 18.231], [8.132, 6.296, 20.275], [5.088, 9.528, 19.582], [8.214, 9.118, 22.684], [6.464, 10.231, 22.974], [9.965, 8.789, 24.495], [6.465, 3.543, 24.498], [8.227, 9.501, 19.906], [4.712, 6.392, 22.485], [3.946, 7.877, 19.753], [6.633, 5.08, 20.903], [0.844, 8.106, 16.071], [6.19, 2.616, 20.241], [4.714, 3.866, 22.684], [4.714, 7.643, 24.072], [7.713, 6.304, 18.194], [8.436, 0.929, 19.476], [8.215, 2.395, 24.072], [3.129, 8.188, 16.416], [0.467, 10.166, 17.155], [4.714, 9.116, 22.685], [3.144, 5.104, 20.894], [1.375, 1.092, 20.324], [4.307, 2.976, 19.593], [9.966, 10.231, 22.972], [1.218, 9.117, 22.685], [2.965, 4.98, 22.971], [8.214, 3.867, 22.683], [6.597, 7.637, 20.284], [2.628, 2.571, 20.638], [10.509, 2.593, 20.116], [9.494, 7.816, 20.241], [6.504, 10.154, 20.888], [9.965, 1.099, 24.444], [1.213, 6.392, 22.487], [9.488, 7.471, 14.223], [5.735, 2.7, 15.551], [0.827, 3.176, 15.536], [6.657, 6.487, 16.685], [9.726, 4.788, 14.042], [9.8, 5.877, 16.324], [4.306, 9.533, 17.489], [8.975, 1.502, 13.091], [3.536, 0.794, 17.248], [7.045, 8.215, 16.087], [1.932, 4.079, 13.874], [2.33, 6.358, 17.039], [9.665, 3.403, 16.793], [7.553, 5.871, 15.088], [8.21, 2.724, 20.334], [8.297, 3.494, 18.31], [9.654, 1.261, 16.994], [8.301, 3.471, 12.969], [7.488, 5.298, 12.376], [4.21, 1.216, 15.499], [7.766, 10.173, 16.544], [6.559, 1.33, 16.893], [4.931, 4.926, 18.919], [10.715, 4.705, 18.23], [4.297, 0.892, 19.132], [4.76, 6.876, 16.885], [3.489, 4.149, 15.272], [9.242, 9.265, 17.91], [2.288, 10.14, 16.193]]}, "run_times": ["melt and quench of 2 cells with the learned potential PET-MAD, 64 runs (172 atoms): 2,257 to 5,533 s each on 4 vCPUs (AMD EPYC, Intel Xeon).", "r²SCAN relaxation, 128 runs (172 atoms): 308 to 2,374 s each on 16 vCPUs (AMD EPYC, Intel Xeon).", "HSE06 single point, 4 runs (172 atoms): 555 to 691 s each on 16 vCPUs (AMD EPYC)."]}